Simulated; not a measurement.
{"formula": "La2MgCoSb", "space_group": "P4/mmm", "property": "electric field gradients and quadrupole couplings", "method": {"name": "r²SCAN+rVV10", "program": "dft", "known_error": "In our tests on 74 crystals, 83 quadrupole couplings of various elements lay typically 10% from the measured ones, and within 25% four times in five, though small ones can be far off."}, "notes": ["The gradients are for atoms at rest. Vzz is the tensor's principal value of largest size. A coupling is the size of eQVzz/h, for the isotope's tabulated quadrupole moment Q (Stone, IAEA, INDC(NDS)-0833, 2021).", "Spin–orbit coupling is left out, which can move the gradients at and beside Sb. In our tests it moved some heavy elements' by next to nothing, and Bi's in Bi₂Se₃ by over half.", "The remaining notes are on the crystal's structure and ground state.", "r²SCAN puts the magnetic metals Cr, Fe and Co too low in energy beside many of their compounds, so one that has been made can seem unstable, most of all where that element is among its competing phases."], "caution": "Some of these results are doubtful; see the notes after them.", "values": {"sites": {"La": {"Vzz_1e21_V_per_m2": 19.4, "asymmetry": 0.76, "isotope": "139La", "quadrupole_coupling_size_MHz": 96.7, "highest_NQR_line_MHz": 19.5}, "Mg": {"Vzz_1e21_V_per_m2": -5.09, "asymmetry": 0.0, "isotope": "25Mg", "quadrupole_coupling_size_MHz": 24.5, "highest_NQR_line_MHz": 7.34}, "Co": {"Vzz_1e21_V_per_m2": -16.3, "asymmetry": 0.0, "isotope": "59Co", "quadrupole_coupling_size_MHz": 166, "highest_NQR_line_MHz": 35.5}, "Sb": {"Vzz_1e21_V_per_m2": 0.88, "asymmetry": 0.0, "Vzz_axis": "along c", "isotope": "121Sb", "quadrupole_coupling_size_MHz": 11.6, "highest_NQR_line_MHz": 3.48}}}, "structure": {"cell": {"a": 5.133, "c": 4.942}, "sites": [["La", "2e", 0, 0.5, 0.5], ["Mg", "1a", 0, 0, 0], ["Co", "1b", 0, 0, 0.5], ["Sb", "1c", 0.5, 0.5, 0]], "relaxed_in": "r²SCAN+rVV10", "starting_structure": "a calculated one from the Alexandria database"}, "ground_state": {"method": "r²SCAN+rVV10", "program": "dft", "energy_above_hull_meV_per_atom": 143, "magnetic_order": "none"}, "notes_on_the_results": {"notes": ["By Löwdin's projections, Sb's p orbital along the axis of Vzz holds 1.27 electrons, and the two across it 1.38 each on average. These counts move charge from anions to cations, so they compare only between sites with like neighbours, and to about 0.03 electron. In our tests an imbalance of under 0.2 electron followed the gradient poorly.", "At La, Mg and Co, a coarser mesh of k-points may change the gradient by up to a quarter, or by 0.04 × 10²¹ V/m² where it is small."]}, "run_times": {"this_property": ["r²SCAN+rVV10 single point with electric field gradients (5 atoms, 3,042 k-points): 12 s on 16 vCPUs (AMD EPYC).", "r²SCAN+rVV10 single point with electric field gradients (5 atoms, 1,458 k-points): 26 s on 4 vCPUs (AMD EPYC).", "r²SCAN+rVV10 single point (5 atoms, 686 k-points): 33 s on 4 vCPUs (Intel Xeon).", "Together these used 7.1 vCPU-minutes."]}}